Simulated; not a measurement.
{"formula": "CuHg2GaSe4", "space_group": "I-4", "property": "surface energy and work function", "of": {"face": "(0 0 1)", "terminations": ["CuHg, with 2 Se at 1.41 Å beneath it as cut", "2 Se, with HgGa at 1.46 Å beneath it as cut"]}, "method": {"name": "r²SCAN+rVV10 on a slab", "program": "dft", "known_error": "In our r²SCAN tests, work functions were 0.2 eV too low on average and up to 0.7 (37 faces of 16 crystals), and five elements' mean surface energies within 21% of measurement; compounds' are untested."}, "notes": ["The surface stress is rough: in our test on one face of a metal, it went from 0.8 to 1.9 N/m with the mesh and the thickness.", "The cut breaks 5.7 Cu–Se (2.39 Å) and 5.7 Hg–Se (2.66 Å) bonds per nm², for the two new faces together.", "The slab's two sides differ, so its energy and stress are their means, and any pair of numbers is in the order of the terminations.", "The slab is bare and stoichiometric. A learned potential (PET-OMat) chose its cut and starting positions, from which r²SCAN+rVV10 relaxed it, with its middle held. A reconstruction may have been missed, and no other thickness was tried.", "The values leave out spin–orbit coupling.", "The remaining notes are on the crystal's structure and ground state.", "r²SCAN+rVV10 puts Cu's and Ag's filled d levels too high, so such a compound's gap is typically 0.6 to 1.1 eV too narrow, and can close."], "caution": "Some of these results are doubtful; see the notes after them.", "structure": {"cell": {"a": 5.9, "c": 11.474}, "sites": [["Cu", "2a", 0, 0, 0], ["Hg", "2b", 0, 0, 0.5], ["Hg", "2c", 0, 0.5, 0.25], ["Ga", "2d", 0, 0.5, 0.75], ["Se", "8g", 0.2115, 0.2487, 0.8768]], "relaxed_in": "r²SCAN+rVV10", "starting_structure": "a calculated one from the Alexandria database", "slab": {"atoms": 48, "thickness_A": 17.2, "surface_cell": {"a": 8.34, "b": 8.34, "gamma": 90.0}}}, "values": {"mean_surface_energy_J_per_m2": 0.7, "work_function_eV": [5.28, 5.97], "mean_tensile_surface_stress_averaged_over_directions_N_per_m": 0.9, "outer_atoms_move_out_from_slab_middle_A": [{"Hg": 0.64, "Cu": -1.13}, {"Se": {"least": -0.17, "greatest": 0.12}}]}, "ground_state": {"method": "r²SCAN+rVV10", "program": "dft", "energy_above_hull_meV_per_atom": 10, "magnetic_order": "none"}, "notes_on_the_results": {"notes": ["Relaxing forms new Se–Se bonds of 2.39 Å, and doubles the face's cell.", "It moves Hg atoms by up to 2.2 Å, so the values are of a face that has rearranged, and may no longer end as it was cut.", "Another cut of this face gives 0.59 J/m², as the mean of its two sides."]}, "run_times": {"this_property": ["The learned potential PET-OMat, first guess at the structure, which DFT may not use (8 atoms): 9 s on 4 vCPUs (AMD EPYC).", "The learned potential PET-OMat, screening and relaxations of candidate slabs, 3 runs (at most 112 atoms): from 56 s (1 face) to 4.1 min (14 faces) on 16 vCPUs, summing to 6.6 min.", "r²SCAN+rVV10 relaxation in a fixed cell, 5 runs (cell with vacuum): from 1.8 min (24 atoms, 36 k-points, 6 steps) to 10 min (48 atoms, 25 k-points, 17 steps) on 16 vCPUs (AMD EPYC), summing to 28 min.", "r²SCAN+rVV10 single point, 9 runs: from 34 s (8 atoms, 1,024 k-points) to 6.2 min (80 atoms, 20 k-points, cell with vacuum) on 16 vCPUs, summing to 22 min.", "r²SCAN+rVV10 single point with band energies, 4 runs (cell with vacuum): from 2.0 min (24 atoms, 64 k-points, bands at 20 k-points) to 10 min (80 atoms, 20 k-points, bands at 14 k-points) on 16 vCPUs (AMD EPYC), summing to 18 min.", "Together these used 20 vCPU-hours.", "These runs were for 5 cuts of its faces together."]}}